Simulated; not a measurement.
{"formula": "NbMoMn4", "space_group": "F-43m", "property": "relaxed structure and formation energy", "method": {"name": "r²SCAN", "program": "dft", "known_error": "On magnetic metals in our tests, it missed measured formation enthalpies by 0.08 eV per atom and volumes by 2% on average. Its competing phases and elements may have used any of our builds. Put on one zero, their energies agreed within 0.13 meV per atom in nine of ten, but about one magnetic run in fifty ended in another state."}, "notes": ["A learned potential took the relaxation's first steps, and DFT finished it. No distortion of lower symmetry was looked for, except any that an order of spins or orbitals brings, so the crystal may be unstable against one.", "The hull is built from a list of measured and predicted phases of these elements, in the same method. Most of those were relaxed by a learned potential and then loosely by DFT, which in a few left the potential's cell as it was.", "In our tests the cohesive energies of 22 transition metals missed by 0.4 eV per atom on average, and a compound carries its elements' errors in proportion.", "The states at the Fermi level are averaged over about 0.1 eV.", "The formation energy is relative to bcc Nb, bcc Mo and antiferromagnetic δ-Mn (lower in r²SCAN than its usual form).", "Our list of phases has no other structure of this formula, so none was compared.", "r²SCAN can give a metal moments that are too large, or that the real one lacks, and can choose the wrong order."], "caution": "Some of these results are doubtful; see the notes after them.", "structure": {"cell": {"a": 6.993}, "sites": [["Nb", "4a", 0, 0, 0], ["Mo", "4c", 0.25, 0.25, 0.25], ["Mn", "16e", 0.6249, 0.6249, 0.6249]], "relaxed_in": "r²SCAN", "before_relaxation": {"source": "a calculated one from the Alexandria database", "space_group": "F-43m", "cell": {"a": 6.75}, "sites": [["Nb", "4a", 0, 0, 0], ["Mo", "4c", 0.25, 0.25, 0.25], ["Mn", "16e", 0.6258, 0.6258, 0.6258]]}}, "values": {"formation_energy_eV_per_atom": 0.058, "energy_above_hull_meV_per_atom": 101, "cohesive_energy_eV_per_atom": 4.11, "band_gap_eV": 0.0, "states_at_fermi_level_per_eV_per_atom": 1.15, "unenhanced_sommerfeld_coefficient_mJ_per_K2_per_mol_of_atoms": 2.71, "density_g_per_cm3": 7.94, "volume_Å3_per_atom": 14.25, "magnetic_order": "antiferromagnetic", "kind_of_order_is_decided_in_this_method": true, "net_moment_μB_per_formula_unit": 0.0, "dimensions_of_bonding": 3, "is_polar": false, "nearest_neighbours_Å": {"Mn–Mn": 2.47, "Mo–Mn": 2.9, "Nb–Mn": 2.9}, "neighbours": {"Nb": "12 Mn at 2.90 Å and 4 Mo at 3.03 Å", "Mo": "12 Mn at 2.90 Å and 4 Nb at 3.03 Å", "Mn": "6 Mn at 2.47 Å, 3 Mo at 2.90 Å and 3 Nb at 2.90 Å [icosahedron]"}, "lowest_mixture_of_other_formulas": [{"formula": "Mn", "share_of_atoms": 0.6}, {"formula": "Nb4Mo5", "space_group": "P-3m1", "share_of_atoms": 0.3, "formation_energy_eV_per_atom": -0.133, "structure_is_by_analogy": true}, {"formula": "NbMn2", "space_group": "Ama2", "share_of_atoms": 0.1, "formation_energy_eV_per_atom": -0.037}], "energy_above_that_mixture_meV_per_atom": 101}, "notes_on_the_results": {"notes": ["In its magnetic order, a distortion strains the crystal by up to 0.4% and shifts atoms by up to 0.06 Å, which is averaged out in the structure that is given."]}, "run_times": {"relaxation_and_ground_state": ["The learned potential PET-OMat, first guess at the structure, which DFT may not use (6 atoms): 8 s on 4 vCPUs (AMD EPYC).", "r²SCAN single point, 7 runs (6 atoms, spin-polarised): from 15 s (7×7×7 k-mesh, light settings) to 21 s (8×8×8 k-mesh, light settings) on 4 vCPUs (AMD EPYC), summing to 2.0 min.", "r²SCAN relaxation, 2 runs (6 atoms, spin-polarised): 14 s (432 k-points, 5 steps) and 21 s (8×8×8 k-mesh, 7 steps) on 4 vCPUs (AMD EPYC).", "r²SCAN relaxation, 5 runs (spin-polarised): from 13 s (6 atoms, 8×8×8 k-mesh, 6 steps) to 35 s (12 atoms, 216 k-points, 9 steps) on 16 vCPUs (AMD EPYC), summing to 2.3 min.", "r²SCAN single point, 24 runs: from 6 s (6 atoms, 432 k-points, light settings) to 45 s (12 atoms, 216 k-points, spin-polarised, light settings) on 4 vCPUs (AMD EPYC), summing to 9.3 min.", "r²SCAN single point, 2 runs (12 atoms, spin-polarised): 14 s (216 k-points, light settings) and 18 s (500 k-points) on 16 vCPUs (AMD EPYC).", "r²SCAN single point with band energies (12 atoms, 500 k-points, bands at 215 k-points, spin-polarised): 45 s on 16 vCPUs (AMD EPYC).", "Together these used 1.8 vCPU-hours."]}}